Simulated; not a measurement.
{"formula": "Na3La2CeTe6", "space_group": "C2/m", "property": "relaxed structure and formation energy", "method": {"name": "r²SCAN+rVV10", "program": "dft", "known_error": "On compounds with a large volume per atom in our tests, it missed measured formation enthalpies by 0.06 eV per atom and volumes by 1.7% on average. Its competing phases and elements may have used any of our builds. Put on one zero, their energies agreed within 0.13 meV per atom in nine of ten, but about one magnetic run in fifty ended in another state."}, "notes": ["A learned potential took the relaxation's first steps, and DFT finished it. No distortion of lower symmetry was looked for, except any that an order of spins or orbitals brings, so the crystal may be unstable against one.", "The values with spin–orbit coupling rest on a further run, with no atom moved and the spins started along c. All the others leave it out.", "The hull is built from a list of measured and predicted phases of these elements, in the same method. Most of those were relaxed by a learned potential and then loosely by DFT, which in a few left the potential's cell as it was.", "A label such as Na1 counts that element's sites, in the structure's order.", "The formation energy is relative to bcc Na, double hcp La, fcc Ce and trigonal Te.", "Our list of phases has no other structure of this formula, so none was compared.", "r²SCAN leaves the 4f electron of trivalent Ce at the Fermi level, which can make an insulator a metal. A partly filled 4f shell has several states in r²SCAN, and a calculation can end in one that is up to 0.1 eV per atom above the lowest.", "Its gap is called direct or indirect in the zone of the magnetic cell, which is twice as large as the crystal's primitive cell and folds its bands.", "r²SCAN+rVV10 can choose the wrong magnetic order, or give one to a crystal that really has none.", "The moment on Ce is the spin alone, without the orbital moment, which opposes the spin and is usually larger."], "caution": "Some of these results are doubtful; see the notes after them.", "values": {"formation_energy_eV_per_atom": -1.62, "energy_above_hull_meV_per_atom": 0, "cohesive_energy_eV_per_atom": 4.22, "band_gap_eV": 1.03, "gap_is_direct": true, "least_direct_gap_eV": 1.03, "density_g_per_cm3": 5.11, "volume_Å3_per_atom": 33.92, "magnetic_order": "antiferromagnetic", "kind_of_order_is_decided_in_this_method": false, "net_moment_μB_per_formula_unit": 0.0, "formation_energy_with_spin_orbit_eV_per_atom": -1.613, "band_gap_with_spin_orbit_eV": 0.97, "dimensions_of_bonding": 3, "is_polar": false, "nearest_neighbours_Å": {"Ce–Te": 3.2, "La–Te": 3.22, "Na–Te": 3.25}, "neighbours": {"Na1": "6 Te (4 at 3.25 and 2 at 3.27 Å) [NaTe₆ octahedron]", "Na2": "6 Te (4 at 3.25 and 2 at 3.27 Å) [NaTe₆ octahedron]", "La": "6 Te (4 at 3.22 and 2 at 3.23 Å) [LaTe₆ octahedron]", "Ce": "6 Te at 3.20 Å [CeTe₆ octahedron]", "Te1": "1 Ce at 3.20 Å, 2 La at 3.22 Å and 3 Na (2 at 3.25 and 1 at 3.27 Å)", "Te2": "1 Ce at 3.20 Å, 2 La at 3.22 and 3.23 Å and 3 Na (2 at 3.25 and 1 at 3.27 Å)"}, "lowest_mixture_of_other_formulas": [{"formula": "NaLaTe2", "space_group": "R-3m", "share_of_atoms": 0.667, "formation_energy_eV_per_atom": -1.645, "structure_is_by_analogy": true}, {"formula": "NaCeTe2", "space_group": "Fd-3m", "share_of_atoms": 0.333, "formation_energy_eV_per_atom": -1.569, "structure_is_by_analogy": true}], "energy_above_that_mixture_meV_per_atom": 0}, "structure": {"cell": {"a": 7.974, "b": 13.811, "c": 7.856, "beta": 109.78}, "sites": [["Na", "2a", 0, 0, 0], ["Na", "4g", 0, 0.333, 0], ["La", "4h", 0, 0.1666, 0.5], ["Ce", "2d", 0, 0.5, 0.5], ["Te", "4i", 0.2506, 0, 0.745], ["Te", "8j", 0.2472, 0.3345, 0.7452]], "relaxed_in": "r²SCAN+rVV10", "before_relaxation": {"source": "a calculated one from the Alexandria database", "space_group": "C2/m", "cell": {"a": 8.02, "b": 13.891, "c": 7.962, "beta": 109.62}, "sites": [["Na", "2a", 0, 0, 0], ["Na", "4g", 0, 0.3327, 0], ["La", "4h", 0, 0.1666, 0.5], ["Ce", "2d", 0, 0.5, 0.5], ["Te", "4i", 0.2496, 0, 0.7407], ["Te", "8j", 0.2456, 0.3346, 0.7409]]}}, "notes_on_the_results": {"notes": ["Through its 6 Te, each Na shares edges with 6 Na, 4 La and 2 Ce, and corners with 4 La and 2 Ce. Through its 6 Te, La shares edges with 6 Na, 3 La and 3 Ce, and corners with 6 Na. Through its 6 Te, Ce shares edges with 6 Na and 6 La, and corners with 6 Na.", "The magnetic order is undecided, since the lowest states are too close to rank with confidence. The spins lie 7.9 Å or more apart and hardly couple, so they would be paramagnetic at all but the lowest temperatures.", "Beside the open 4f shell of trivalent Ce, the gap in r²SCAN+rVV10 usually opens at the 4f levels, and one of this size was typically a third of HSE06's in our tests."]}, "run_times": {"relaxation_and_ground_state": ["The learned potential PET-MAD, first guess at the structure, which DFT may not use (12 atoms): 12 s on 4 vCPUs (AMD EPYC).", "r²SCAN+rVV10 single point, 4 runs (12 atoms, spin-polarised): from 70 s (24 k-points, light settings) to 97 s (3×3×3 k-mesh) on 4 vCPUs (Intel Xeon), summing to 5.2 min.", "r²SCAN+rVV10 single point, 6 runs (spin-polarised): from 17 s (12 atoms, 36 k-points, light settings) to 1.9 min (12 atoms, 96 k-points) on 16 vCPUs (Intel Xeon), summing to 4.3 min.", "r²SCAN+rVV10 relaxation (12 atoms, 60 k-points, spin-polarised, 6 steps): 4.8 min on 16 vCPUs (Intel Xeon).", "r²SCAN+rVV10 single point (12 atoms, 3×3×3 k-mesh, light settings): 20 s on 4 vCPUs (Intel Xeon).", "r²SCAN+rVV10 single point, 3 runs (24 atoms, spin-polarised): from 15 s (18 k-points, light settings) to 53 s (48 k-points) on 16 vCPUs (Intel Xeon), summing to 90 s.", "r²SCAN+rVV10 single point with band energies, 3 runs (24 atoms, spin-polarised): from 38 s (12 k-points, bands at 10 k-points) to 1.9 min (48 k-points, bands at 60 k-points) on 16 vCPUs (Intel Xeon), summing to 4.2 min.", "r²SCAN+rVV10+SOC single point with band energies (24 atoms, 12 k-points, bands at 10 k-points): 59 s on 16 vCPUs (AMD EPYC).", "Together these used 4.6 vCPU-hours."]}}